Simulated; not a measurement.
{"material": "amorphous Nb₀.₈Ho₀.₂O₂.₃ on GaN", "family": "amorphous insulators on GaN and silicon carbide", "design": {"channel": "GaN", "host": "Nb", "guest": "Ho", "share": 0.2, "nitrogen": 0}, "what": "one periodic stack of amorphous Nb₀.₈Ho₀.₂O₂.₃ and GaN(0001), with two interfaces", "formula": "Ga120Ho6Nb24H18N120O78", "method": "Quenched from the melt with the learned potential PET-MAD, and partly relaxed in r²SCAN (our DFT code) with the channel's inner planes held. The barriers use this stack's line-up, HSE06 edges for the channel, and dielectric-dependent PBE0 edges for the vibrating glass. The channel is two mirrored halves, whose backs are capped with hydrogen and face each other across a gap.", "check_against_measurements": {"summary": "Barriers for holes were compared with 18 photoemission values from three groups, mostly of simple oxides on GaN. A change of insulator within one group's values was 0.63 eV off, against 1.03 eV for predicting no change, but among the metal oxides alone it was hardly better than predicting no change. Barriers for electrons failed the same check (1.6 eV off, no better than no change), and oxynitrides, the interface's own dipole and the other properties are unchecked.", "properties": {"barrier for holes": {"bar": "missed, with an error in a change of 0.63 eV, where 0.5 was allowed and predicting no change gives 1.03", "least_change_taken_as_resolved": "0.65 eV"}}, "failed": {"barrier for electrons": "an error in a change of 1.63 eV, against a bar of 0.50 and 1.60 for predicting no change"}}, "known_limit": "Against 12 measured cases on GaN and SiC, ten of this method's conduction edges were within about 0.8 eV, as often high as low. MgO's was about 3 eV too low, and that of an oxide of Al and Ti 1.5 eV too high. So a change in the barrier for electrons between insulators was no better than predicting none. Where our DFT code holds a lanthanide's 4f shell in the core, it uses pslibrary's PAW files with an added f projector. That projector was set by agreement with VASP, so a repeat in VASP isn't wholly independent.", "caveats": ["The learned potential treated Ho as Y. DFT has Ho with its 4f shell in the core, so the edges leave out any 4f levels.", "By our own rule, a cell is partly crystallised if its cations' strongest Bragg peak is over half a perfect crystal's. Glassy ones have 0.15 to 0.4 of it, and some lie between.", "The hybrid's gaps of these glasses can miss those of real films by about 2 eV either way. Silica's is 9.9 eV against a measured 8.9 (Afanas'ev and Stesmans, 2000), and MgO's barriers on GaN are 2.3 eV for holes and 0.1 for electrons, against a measured 1.2 and 2.8 (Supardan and colleagues, 2019)."], "quench_ps": 13.8, "partly_crystallised": false, "strongest_bragg_peak_of_the_cations": 0.259, "barriers_ev": {"electrons": 1.147, "holes": 1.01}, "r2scan_gap_at_one_k_point_ev": 2.305, "largest_force_left_ev_angstrom": 0.267, "structure_from_learned_potential": {"lattice_angstrom": [[9.567, 5.524, 0.0], [-9.567, 5.524, 0.0], [0.0, 0.0, 50.556]], "sites_fractional": [["Ga", 0.9977, 0.4958, 0.5561], ["Ga", 0.1705, 0.8313, 0.5557], ["Ga", 0.0019, 0.0005, 0.5555], ["Ga", 0.1698, 0.3359, 0.5517], ["Ga", 0.3339, 0.6666, 0.556], ["Ga", 0.3342, 0.1669, 0.5538], ["Ga", 0.5001, 0.501, 0.5546], ["Ga", 0.6658, 0.8322, 0.5539], ["Ga", 0.5022, 0.9997, 0.5538], ["Ga", 0.6665, 0.3307, 0.5533], ["Ga", 0.8321, 0.6666, 0.5551], ["Ga", 0.8362, 0.1663, 0.5548], ["N", 0.1645, 0.6618, 0.5432], ["N", 0.3344, 0.9997, 0.5421], ["N", 0.1671, 0.1656, 0.5416], ["N", 0.3355, 0.503, 0.5416], ["N", 0.4993, 0.8321, 0.5417], ["N", 0.5014, 0.3349, 0.5424], ["N", 0.6671, 0.6662, 0.5418], ["N", 0.8343, 0.9986, 0.5427], ["N", 0.6695, 0.1644, 0.5417], ["N", 0.8334, 0.5003, 0.5426], ["N", 0.0034, 0.8338, 0.5438], ["N", 0.9998, 0.3329, 0.5415], ["Ga", 0.1664, 0.6655, 0.5042], ["Ga", 0.3333, 0.9996, 0.5036], ["Ga", 0.1664, 0.1659, 0.5032], ["Ga", 0.3342, 0.5014, 0.5033], ["Ga", 0.4996, 0.8327, 0.5035], ["Ga", 0.5002, 0.3339, 0.5035], ["Ga", 0.6668, 0.6665, 0.5035], ["Ga", 0.8335, 1.0, 0.5038], ["Ga", 0.6672, 0.1659, 0.5033], ["Ga", 0.834, 0.5005, 0.5038], ["Ga", 0.0008, 0.8335, 0.5043], ["Ga", 0.9993, 0.3336, 0.5033], ["N", 0.0, 0.5, 0.4909], ["N", 0.1667, 0.8333, 0.4909], ["N", 0.0, 0.0, 0.4909], ["N", 0.1667, 0.3333, 0.4909], ["N", 0.3333, 0.6667, 0.4909], ["N", 0.3333, 0.1667, 0.4909], ["N", 0.5, 0.5, 0.4909], ["N", 0.6667, 0.8333, 0.4909], ["N", 0.5, 0.0, 0.4909], ["N", 0.6667, 0.3333, 0.4909], ["N", 0.8333, 0.6667, 0.4909], ["N", 0.8333, 0.1667, 0.4909], ["Ga", 0.0, 0.5, 0.4522], ["Ga", 0.1667, 0.8333, 0.4522], ["Ga", 0.0, 0.0, 0.4522], ["Ga", 0.1667, 0.3333, 0.4522], ["Ga", 0.3333, 0.6667, 0.4522], ["Ga", 0.3333, 0.1667, 0.4522], ["Ga", 0.5, 0.5, 0.4522], ["Ga", 0.6667, 0.8333, 0.4522], ["Ga", 0.5, 0.0, 0.4522], ["Ga", 0.6667, 0.3333, 0.4522], ["Ga", 0.8333, 0.6667, 0.4522], ["Ga", 0.8333, 0.1667, 0.4522], ["N", 0.1667, 0.6667, 0.4396], ["N", 0.3333, 1.0, 0.4396], ["N", 0.1667, 0.1667, 0.4396], ["N", 0.3333, 0.5, 0.4396], ["N", 0.5, 0.8333, 0.4396], ["N", 0.5, 0.3333, 0.4396], ["N", 0.6667, 0.6667, 0.4396], ["N", 0.8333, 1.0, 0.4396], ["N", 0.6667, 0.1667, 0.4396], ["N", 0.8333, 0.5, 0.4396], ["N", 0.0, 0.8333, 0.4396], ["N", 1.0, 0.3333, 0.4396], ["Ga", 0.1667, 0.6667, 0.4009], ["Ga", 0.3333, 1.0, 0.4009], ["Ga", 0.1667, 0.1667, 0.4009], ["Ga", 0.3333, 0.5, 0.4009], ["Ga", 0.5, 0.8333, 0.4009], ["Ga", 0.5, 0.3333, 0.4009], ["Ga", 0.6667, 0.6667, 0.4009], ["Ga", 0.8333, 1.0, 0.4009], ["Ga", 0.6667, 0.1667, 0.4009], ["Ga", 0.8333, 0.5, 0.4009], ["Ga", 0.0, 0.8333, 0.4009], ["Ga", 1.0, 0.3333, 0.4009], ["N", 0.0, 0.5, 0.3882], ["N", 0.1667, 0.8333, 0.3882], ["N", 0.0, 0.0, 0.3882], ["N", 0.1667, 0.3333, 0.3882], ["N", 0.3333, 0.6667, 0.3882], ["N", 0.3333, 0.1667, 0.3882], ["N", 0.5, 0.5, 0.3882], ["N", 0.6667, 0.8333, 0.3882], ["N", 0.5, 0.0, 0.3882], ["N", 0.6667, 0.3333, 0.3882], ["N", 0.8333, 0.6667, 0.3882], ["N", 0.8333, 0.1667, 0.3882], ["Ga", 0.0, 0.5, 0.3495], ["Ga", 0.1667, 0.8333, 0.3495], ["Ga", 0.0, 0.0, 0.3495], ["Ga", 0.1667, 0.3333, 0.3495], ["Ga", 0.3333, 0.6667, 0.3495], ["Ga", 0.3333, 0.1667, 0.3495], ["Ga", 0.5, 0.5, 0.3495], ["Ga", 0.6667, 0.8333, 0.3495], ["Ga", 0.5, 0.0, 0.3495], ["Ga", 0.6667, 0.3333, 0.3495], ["Ga", 0.8333, 0.6667, 0.3495], ["Ga", 0.8333, 0.1667, 0.3495], ["N", 0.1667, 0.6667, 0.3368], ["N", 0.3333, 1.0, 0.3368], ["N", 0.1667, 0.1667, 0.3368], ["N", 0.3333, 0.5, 0.3368], ["N", 0.5, 0.8333, 0.3368], ["N", 0.5, 0.3333, 0.3368], ["N", 0.6667, 0.6667, 0.3368], ["N", 0.8333, 1.0, 0.3368], ["N", 0.6667, 0.1667, 0.3368], ["N", 0.8333, 0.5, 0.3368], ["N", 0.0, 0.8333, 0.3368], ["N", 1.0, 0.3333, 0.3368], ["H", 0.3333, 1.0, 0.3167], ["H", 0.1667, 0.1667, 0.3167], ["H", 0.3333, 0.5, 0.3167], ["H", 0.5, 0.8333, 0.3167], ["H", 0.6667, 0.6667, 0.3167], ["H", 0.6667, 0.1667, 0.3167], ["H", 0.8333, 0.5, 0.3167], ["H", 0.0, 0.8333, 0.3167], ["H", 1.0, 0.3333, 0.3167], ["Ga", 0.9998, 0.5018, 0.0012], ["Ga", 0.1655, 0.8337, 0.9992], ["Ga", 0.0061, 0.0015, 1.0], ["Ga", 0.1655, 0.3342, 0.001], ["Ga", 0.3296, 0.6665, 0.0031], ["Ga", 0.335, 0.1729, 0.0008], ["Ga", 0.5003, 0.5072, 0.9984], ["Ga", 0.6665, 0.8366, 0.9981], ["Ga", 0.5027, 0.0076, 0.9982], ["Ga", 0.668, 0.3421, 0.0039], ["Ga", 0.8347, 0.6696, 0.9973], ["Ga", 0.8362, 0.1718, 0.0021], ["N", 0.1657, 0.6694, 0.0139], ["N", 0.3339, 0.0028, 0.0113], ["N", 0.167, 0.1689, 0.0139], ["N", 0.3332, 0.5002, 0.0131], ["N", 0.5004, 0.8389, 0.0117], ["N", 0.4997, 0.3415, 0.0131], ["N", 0.6686, 0.6719, 0.0116], ["N", 0.8349, 0.0011, 0.0111], ["N", 0.666, 0.1702, 0.0135], ["N", 0.8373, 0.5078, 0.0135], ["N", 0.9995, 0.8324, 0.0124], ["N", 0.002, 0.3372, 0.0138], ["Ga", 0.1662, 0.6673, 0.0519], ["Ga", 0.3333, 0.9999, 0.0506], ["Ga", 0.1665, 0.1666, 0.0517], ["Ga", 0.3338, 0.4992, 0.0516], ["Ga", 0.5011, 0.8351, 0.0509], ["Ga", 0.4992, 0.3348, 0.0516], ["Ga", 0.6674, 0.6673, 0.0504], ["Ga", 0.8336, 0.9992, 0.0508], ["Ga", 0.6659, 0.1663, 0.0518], ["Ga", 0.8349, 0.5025, 0.0517], ["Ga", 0.9996, 0.8324, 0.0508], ["Ga", 0.0009, 0.3343, 0.0519], ["N", 0.0, 0.5, 0.064], ["N", 0.1667, 0.8333, 0.064], ["N", 0.0, 0.0, 0.064], ["N", 0.1667, 0.3333, 0.064], ["N", 0.3333, 0.6667, 0.064], ["N", 0.3333, 0.1667, 0.064], ["N", 0.5, 0.5, 0.064], ["N", 0.6667, 0.8333, 0.064], ["N", 0.5, 0.0, 0.064], ["N", 0.6667, 0.3333, 0.064], ["N", 0.8333, 0.6667, 0.064], ["N", 0.8333, 0.1667, 0.064], ["Ga", 0.0, 0.5, 0.1027], ["Ga", 0.1667, 0.8333, 0.1027], ["Ga", 0.0, 0.0, 0.1027], ["Ga", 0.1667, 0.3333, 0.1027], ["Ga", 0.3333, 0.6667, 0.1027], ["Ga", 0.3333, 0.1667, 0.1027], ["Ga", 0.5, 0.5, 0.1027], ["Ga", 0.6667, 0.8333, 0.1027], ["Ga", 0.5, 0.0, 0.1027], ["Ga", 0.6667, 0.3333, 0.1027], ["Ga", 0.8333, 0.6667, 0.1027], ["Ga", 0.8333, 0.1667, 0.1027], ["N", 0.1667, 0.6667, 0.1154], ["N", 0.3333, 1.0, 0.1154], ["N", 0.1667, 0.1667, 0.1154], ["N", 0.3333, 0.5, 0.1154], ["N", 0.5, 0.8333, 0.1154], ["N", 0.5, 0.3333, 0.1154], ["N", 0.6667, 0.6667, 0.1154], ["N", 0.8333, 1.0, 0.1154], ["N", 0.6667, 0.1667, 0.1154], ["N", 0.8333, 0.5, 0.1154], ["N", 0.0, 0.8333, 0.1154], ["N", 1.0, 0.3333, 0.1154], ["Ga", 0.1667, 0.6667, 0.1541], ["Ga", 0.3333, 1.0, 0.1541], ["Ga", 0.1667, 0.1667, 0.1541], ["Ga", 0.3333, 0.5, 0.1541], ["Ga", 0.5, 0.8333, 0.1541], ["Ga", 0.5, 0.3333, 0.1541], ["Ga", 0.6667, 0.6667, 0.1541], ["Ga", 0.8333, 1.0, 0.1541], ["Ga", 0.6667, 0.1667, 0.1541], ["Ga", 0.8333, 0.5, 0.1541], ["Ga", 0.0, 0.8333, 0.1541], ["Ga", 1.0, 0.3333, 0.1541], ["N", 0.0, 0.5, 0.1668], ["N", 0.1667, 0.8333, 0.1668], ["N", 0.0, 0.0, 0.1668], ["N", 0.1667, 0.3333, 0.1668], ["N", 0.3333, 0.6667, 0.1668], ["N", 0.3333, 0.1667, 0.1668], ["N", 0.5, 0.5, 0.1668], ["N", 0.6667, 0.8333, 0.1668], ["N", 0.5, 0.0, 0.1668], ["N", 0.6667, 0.3333, 0.1668], ["N", 0.8333, 0.6667, 0.1668], ["N", 0.8333, 0.1667, 0.1668], ["Ga", 0.0, 0.5, 0.2055], ["Ga", 0.1667, 0.8333, 0.2055], ["Ga", 0.0, 0.0, 0.2055], ["Ga", 0.1667, 0.3333, 0.2055], ["Ga", 0.3333, 0.6667, 0.2055], ["Ga", 0.3333, 0.1667, 0.2055], ["Ga", 0.5, 0.5, 0.2055], ["Ga", 0.6667, 0.8333, 0.2055], ["Ga", 0.5, 0.0, 0.2055], ["Ga", 0.6667, 0.3333, 0.2055], ["Ga", 0.8333, 0.6667, 0.2055], ["Ga", 0.8333, 0.1667, 0.2055], ["N", 0.1667, 0.6667, 0.2181], ["N", 0.3333, 1.0, 0.2181], ["N", 0.1667, 0.1667, 0.2181], ["N", 0.3333, 0.5, 0.2181], ["N", 0.5, 0.8333, 0.2181], ["N", 0.5, 0.3333, 0.2181], ["N", 0.6667, 0.6667, 0.2181], ["N", 0.8333, 1.0, 0.2181], ["N", 0.6667, 0.1667, 0.2181], ["N", 0.8333, 0.5, 0.2181], ["N", 0.0, 0.8333, 0.2181], ["N", 1.0, 0.3333, 0.2181], ["H", 0.3333, 1.0, 0.2383], ["H", 0.1667, 0.1667, 0.2383], ["H", 0.3333, 0.5, 0.2383], ["H", 0.5, 0.8333, 0.2383], ["H", 0.6667, 0.6667, 0.2383], ["H", 0.6667, 0.1667, 0.2383], ["H", 0.8333, 0.5, 0.2383], ["H", 0.0, 0.8333, 0.2383], ["H", 1.0, 0.3333, 0.2383], ["Nb", 0.8409, 0.1643, 0.668], ["O", 0.7365, 0.1888, 0.64], ["O", 0.2306, 0.8338, 0.8494], ["O", 0.1656, 0.338, 0.5885], ["O", 0.633, 0.6392, 0.8111], ["Nb", 0.8855, 0.1275, 0.9024], ["O", 0.6182, 0.6919, 0.8658], ["O", 0.6814, 0.3708, 0.9675], ["O", 0.2364, 0.9972, 0.9247], ["Nb", 0.3615, 0.8695, 0.6128], ["O", 0.5849, 0.4066, 0.8911], ["O", 0.8131, 0.7472, 0.72], ["O", 0.0665, 0.7902, 0.702], ["O", 0.9585, 0.625, 0.8584], ["Nb", 0.8262, 0.776, 0.8024], ["O", 0.0531, 0.0025, 0.965], ["O", 0.5305, 0.0546, 0.9616], ["O", 0.4443, 0.7561, 0.848], ["O", 0.2104, 0.5107, 0.6878], ["O", 0.9957, 0.2712, 0.6394], ["O", 0.3884, 0.4522, 0.8537], ["O", 0.359, 0.6891, 0.5924], ["O", 0.6638, 0.2902, 0.5892], ["Nb", 0.5176, 0.6732, 0.6111], ["O", 0.3351, 0.5186, 0.6444], ["O", 0.8287, 0.2034, 0.9667], ["O", 0.5291, 0.2092, 0.9285], ["O", 0.164, 0.5425, 0.8603], ["Nb", 0.9436, 0.7159, 0.7367], ["Nb", 0.819, 0.6493, 0.6278], ["Nb", 0.343, 0.1744, 0.626], ["Nb", 0.1453, 0.6413, 0.9425], ["O", 0.4871, 0.5216, 0.5909], ["Nb", 0.7034, 0.2348, 0.9484], ["O", 0.5006, 0.7286, 0.6883], ["Nb", 0.2609, 0.6797, 0.8355], ["O", 0.7786, 0.3874, 0.9199], ["O", 0.2102, 0.8256, 0.5912], ["Ho", 0.2763, 0.4492, 0.8906], ["O", 0.3541, 0.0094, 0.6344], ["Ho", 0.717, 0.7664, 0.6835], ["O", 0.8162, 0.6662, 0.5912], ["Ho", 0.9903, 0.4206, 0.7077], ["O", 0.3814, 0.8187, 0.9291], ["O", 0.9763, 0.5247, 0.6743], ["Ho", 0.6593, 0.5191, 0.9344], ["O", 0.003, 0.0301, 0.5921], ["Nb", 0.0401, 0.7091, 0.6695], ["O", 0.461, 0.7923, 0.6356], ["Nb", 0.6236, 0.2679, 0.8914], ["Nb", 0.4038, 0.0058, 0.9238], ["O", 0.3081, 0.6362, 0.9664], ["O", 0.1244, 0.8452, 0.7528], ["O", 0.9609, 0.4582, 0.592], ["O", 0.9818, 0.0699, 0.9231], ["Nb", 0.1818, 0.8547, 0.7885], ["Nb", 0.0361, 0.196, 0.6079], ["O", 0.3295, 0.5794, 0.8132], ["Nb", 0.4708, 0.6975, 0.9445], ["O", 0.0331, 0.667, 0.9175], ["O", 0.6602, 0.6853, 0.637], ["Ho", 0.9747, 0.4842, 0.8877], ["Nb", 0.2012, 0.3423, 0.6668], ["O", 0.1598, 0.802, 0.9631], ["O", 0.7737, 0.3146, 0.8701], ["O", 0.8676, 0.6963, 0.7726], ["O", 0.8576, 0.7944, 0.8429], ["O", 0.8312, 0.6743, 0.961], ["O", 0.3391, 0.2087, 0.9651], ["O", 0.0292, 0.2487, 0.6876], ["O", 0.3115, 0.31, 0.685], ["O", 0.7301, 0.1332, 0.9166], ["O", 0.79, 0.4693, 0.6313], ["O", 0.1827, 0.2016, 0.6365], ["O", 0.0149, 0.882, 0.8832], ["O", 0.2612, 0.2817, 0.9146], ["O", 0.4717, 0.6139, 0.9137], ["O", 0.1718, 0.6915, 0.8026], ["O", 0.4941, 0.3211, 0.6351], ["O", 0.6472, 0.813, 0.5904], ["O", 0.7834, 0.7219, 0.9108], ["Nb", 0.0495, 0.8089, 0.8526], ["O", 0.3309, 0.1702, 0.5898], ["O", 0.6336, 0.8321, 0.961], ["Nb", 0.8051, 0.3275, 0.6117], ["O", 0.0173, 0.296, 0.8892], ["O", 0.9278, 0.5437, 0.7322], ["O", 0.8246, 0.9206, 0.7916], ["O", 0.4695, 0.0632, 0.8891], ["Ho", 0.9966, 0.8372, 0.9336], ["Nb", 0.1867, 0.186, 0.9455], ["O", 0.8644, 0.1838, 0.5922], ["O", 0.7879, 0.9804, 0.6715], ["O", 0.5066, 0.5466, 0.962], ["Nb", 0.4835, 0.6092, 0.8343], ["O", 0.0153, 0.5078, 0.9647], ["O", 0.1471, 0.3036, 0.9647], ["O", 0.2357, 0.7516, 0.6605], ["O", 0.7956, 0.2384, 0.6959], ["O", 0.845, 0.6847, 0.6679], ["O", 0.0497, 0.8653, 0.8133], ["Nb", 0.7907, 0.8045, 0.8778], ["O", 0.8028, 0.9819, 0.8775], ["Nb", 0.3496, 0.6663, 0.667], ["O", 0.3476, 0.9913, 0.7924], ["O", 0.4998, 0.9863, 0.5906], ["O", 0.1713, 0.5328, 0.9165], ["O", 0.0139, 0.7569, 0.6321]]}, "structure_after_r2scan": {"lattice_angstrom": [[9.567, 5.524, 0.0], [-9.567, 5.524, 0.0], [0.0, 0.0, 50.556]], "sites_fractional": [["Ga", 0.9965, 0.4955, 0.5564], ["Ga", 0.1691, 0.8311, 0.5557], ["Ga", 0.0007, 0.0006, 0.5555], ["Ga", 0.1683, 0.3355, 0.5519], ["Ga", 0.3324, 0.6666, 0.5557], ["Ga", 0.3331, 0.1666, 0.554], ["Ga", 0.4987, 0.5012, 0.5548], ["Ga", 0.6644, 0.8319, 0.554], ["Ga", 0.5008, 0.9994, 0.554], ["Ga", 0.6655, 0.3309, 0.5534], ["Ga", 0.8308, 0.6666, 0.5555], ["Ga", 0.8349, 0.1662, 0.5549], ["N", 0.1631, 0.6616, 0.543], ["N", 0.3335, 0.9996, 0.5422], ["N", 0.1663, 0.1657, 0.5416], ["N", 0.3342, 0.5025, 0.5416], ["N", 0.4985, 0.8325, 0.5416], ["N", 0.5002, 0.335, 0.5424], ["N", 0.666, 0.6662, 0.5419], ["N", 0.8329, 0.9984, 0.5426], ["N", 0.6682, 0.1643, 0.5418], ["N", 0.8324, 0.5005, 0.5427], ["N", 0.002, 0.8337, 0.5438], ["N", 0.9988, 0.3329, 0.5415], ["Ga", 0.166, 0.6654, 0.5042], ["Ga", 0.3332, 0.9996, 0.5037], ["Ga", 0.1664, 0.1661, 0.5033], ["Ga", 0.334, 0.5013, 0.5033], ["Ga", 0.4996, 0.8329, 0.5035], ["Ga", 0.5, 0.334, 0.5036], ["Ga", 0.6667, 0.6665, 0.5036], ["Ga", 0.8333, 0.0, 0.5038], ["Ga", 0.667, 0.1658, 0.5034], ["Ga", 0.8339, 0.5006, 0.504], ["Ga", 0.0005, 0.8335, 0.5044], ["Ga", 0.9993, 0.3337, 0.5034], ["N", 0.0, 0.5, 0.4909], ["N", 0.1667, 0.8333, 0.4909], ["N", 0.0, 0.0, 0.4909], ["N", 0.1667, 0.3333, 0.4909], ["N", 0.3333, 0.6667, 0.4909], ["N", 0.3333, 0.1667, 0.4909], ["N", 0.5, 0.5, 0.4909], ["N", 0.6667, 0.8333, 0.4909], ["N", 0.5, 0.0, 0.4909], ["N", 0.6667, 0.3333, 0.4909], ["N", 0.8333, 0.6667, 0.4909], ["N", 0.8333, 0.1667, 0.4909], ["Ga", 0.0, 0.5, 0.4522], ["Ga", 0.1667, 0.8333, 0.4522], ["Ga", 0.0, 0.0, 0.4522], ["Ga", 0.1667, 0.3333, 0.4522], ["Ga", 0.3333, 0.6667, 0.4522], ["Ga", 0.3333, 0.1667, 0.4522], ["Ga", 0.5, 0.5, 0.4522], ["Ga", 0.6667, 0.8333, 0.4522], ["Ga", 0.5, 0.0, 0.4522], ["Ga", 0.6667, 0.3333, 0.4522], ["Ga", 0.8333, 0.6667, 0.4522], ["Ga", 0.8333, 0.1667, 0.4522], ["N", 0.1667, 0.6667, 0.4396], ["N", 0.3333, 1.0, 0.4396], ["N", 0.1667, 0.1667, 0.4396], ["N", 0.3333, 0.5, 0.4396], ["N", 0.5, 0.8333, 0.4396], ["N", 0.5, 0.3333, 0.4396], ["N", 0.6667, 0.6667, 0.4396], ["N", 0.8333, 1.0, 0.4396], ["N", 0.6667, 0.1667, 0.4396], ["N", 0.8333, 0.5, 0.4396], ["N", 0.0, 0.8333, 0.4396], ["N", 1.0, 0.3333, 0.4396], ["Ga", 0.1667, 0.6667, 0.4009], ["Ga", 0.3333, 1.0, 0.4009], ["Ga", 0.1667, 0.1667, 0.4009], ["Ga", 0.3333, 0.5, 0.4009], ["Ga", 0.5, 0.8333, 0.4009], ["Ga", 0.5, 0.3333, 0.4009], ["Ga", 0.6667, 0.6667, 0.4009], ["Ga", 0.8333, 1.0, 0.4009], ["Ga", 0.6667, 0.1667, 0.4009], ["Ga", 0.8333, 0.5, 0.4009], ["Ga", 0.0, 0.8333, 0.4009], ["Ga", 1.0, 0.3333, 0.4009], ["N", 0.0, 0.5, 0.3882], ["N", 0.1667, 0.8333, 0.3882], ["N", 0.0, 0.0, 0.3882], ["N", 0.1667, 0.3333, 0.3882], ["N", 0.3333, 0.6667, 0.3882], ["N", 0.3333, 0.1667, 0.3882], ["N", 0.5, 0.5, 0.3882], ["N", 0.6667, 0.8333, 0.3882], ["N", 0.5, 0.0, 0.3882], ["N", 0.6667, 0.3333, 0.3882], ["N", 0.8333, 0.6667, 0.3882], ["N", 0.8333, 0.1667, 0.3882], ["Ga", 0.0, 0.5, 0.3495], ["Ga", 0.1667, 0.8333, 0.3495], ["Ga", 0.0, 0.0, 0.3495], ["Ga", 0.1667, 0.3333, 0.3495], ["Ga", 0.3333, 0.6667, 0.3495], ["Ga", 0.3333, 0.1667, 0.3495], ["Ga", 0.5, 0.5, 0.3495], ["Ga", 0.6667, 0.8333, 0.3495], ["Ga", 0.5, 0.0, 0.3495], ["Ga", 0.6667, 0.3333, 0.3495], ["Ga", 0.8333, 0.6667, 0.3495], ["Ga", 0.8333, 0.1667, 0.3495], ["N", 0.1667, 0.6667, 0.3368], ["N", 0.3333, 1.0, 0.3368], ["N", 0.1667, 0.1667, 0.3368], ["N", 0.3333, 0.5, 0.3368], ["N", 0.5, 0.8333, 0.3368], ["N", 0.5, 0.3333, 0.3368], ["N", 0.6667, 0.6667, 0.3368], ["N", 0.8333, 1.0, 0.3368], ["N", 0.6667, 0.1667, 0.3368], ["N", 0.8333, 0.5, 0.3368], ["N", 0.0, 0.8333, 0.3368], ["N", 1.0, 0.3333, 0.3368], ["H", 0.3333, 1.0, 0.3167], ["H", 0.1667, 0.1667, 0.3167], ["H", 0.3333, 0.5, 0.3167], ["H", 0.5, 0.8333, 0.3167], ["H", 0.6667, 0.6667, 0.3167], ["H", 0.6667, 0.1667, 0.3167], ["H", 0.8333, 0.5, 0.3167], ["H", 0.0, 0.8333, 0.3167], ["H", 1.0, 0.3333, 0.3167], ["Ga", 0.0008, 0.5009, 0.0009], ["Ga", 0.1633, 0.832, 0.9982], ["Ga", 0.0039, 0.9999, 0.0003], ["Ga", 0.1647, 0.3317, 0.0008], ["Ga", 0.3296, 0.6672, 0.0018], ["Ga", 0.3334, 0.1688, 0.0005], ["Ga", 0.5021, 0.5003, 0.0002], ["Ga", 0.6661, 0.8344, 0.9987], ["Ga", 0.5037, 0.003, 0.0014], ["Ga", 0.6692, 0.3363, 0.0023], ["Ga", 0.8351, 0.6684, 0.9981], ["Ga", 0.8374, 0.1708, 0.0019], ["N", 0.1669, 0.6696, 0.0134], ["N", 0.3328, 0.9998, 0.0116], ["N", 0.1671, 0.1673, 0.0139], ["N", 0.3343, 0.5003, 0.0122], ["N", 0.5, 0.8336, 0.0127], ["N", 0.5006, 0.3353, 0.013], ["N", 0.6679, 0.6688, 0.012], ["N", 0.8336, 0.9995, 0.0116], ["N", 0.6695, 0.1698, 0.0144], ["N", 0.836, 0.5042, 0.013], ["N", 0.9995, 0.8319, 0.0127], ["N", 0.0029, 0.3367, 0.0138], ["Ga", 0.1665, 0.6677, 0.0515], ["Ga", 0.3324, 0.9994, 0.0507], ["Ga", 0.1665, 0.1665, 0.0517], ["Ga", 0.3335, 0.4995, 0.0512], ["Ga", 0.5006, 0.8335, 0.0513], ["Ga", 0.4996, 0.3336, 0.0515], ["Ga", 0.6676, 0.6673, 0.0507], ["Ga", 0.8332, 0.9993, 0.0509], ["Ga", 0.6671, 0.1671, 0.0521], ["Ga", 0.8343, 0.5016, 0.0513], ["Ga", 0.9999, 0.8326, 0.0509], ["Ga", 0.0007, 0.3342, 0.0518], ["N", 0.0, 0.5, 0.064], ["N", 0.1667, 0.8333, 0.064], ["N", 0.0, 0.0, 0.064], ["N", 0.1667, 0.3333, 0.064], ["N", 0.3333, 0.6667, 0.064], ["N", 0.3333, 0.1667, 0.064], ["N", 0.5, 0.5, 0.064], ["N", 0.6667, 0.8333, 0.064], ["N", 0.5, 0.0, 0.064], ["N", 0.6667, 0.3333, 0.064], ["N", 0.8333, 0.6667, 0.064], ["N", 0.8333, 0.1667, 0.064], ["Ga", 0.0, 0.5, 0.1027], ["Ga", 0.1667, 0.8333, 0.1027], ["Ga", 0.0, 0.0, 0.1027], ["Ga", 0.1667, 0.3333, 0.1027], ["Ga", 0.3333, 0.6667, 0.1027], ["Ga", 0.3333, 0.1667, 0.1027], ["Ga", 0.5, 0.5, 0.1027], ["Ga", 0.6667, 0.8333, 0.1027], ["Ga", 0.5, 0.0, 0.1027], ["Ga", 0.6667, 0.3333, 0.1027], ["Ga", 0.8333, 0.6667, 0.1027], ["Ga", 0.8333, 0.1667, 0.1027], ["N", 0.1667, 0.6667, 0.1154], ["N", 0.3333, 1.0, 0.1154], ["N", 0.1667, 0.1667, 0.1154], ["N", 0.3333, 0.5, 0.1154], ["N", 0.5, 0.8333, 0.1154], ["N", 0.5, 0.3333, 0.1154], ["N", 0.6667, 0.6667, 0.1154], ["N", 0.8333, 1.0, 0.1154], ["N", 0.6667, 0.1667, 0.1154], ["N", 0.8333, 0.5, 0.1154], ["N", 0.0, 0.8333, 0.1154], ["N", 1.0, 0.3333, 0.1154], ["Ga", 0.1667, 0.6667, 0.1541], ["Ga", 0.3333, 1.0, 0.1541], ["Ga", 0.1667, 0.1667, 0.1541], ["Ga", 0.3333, 0.5, 0.1541], ["Ga", 0.5, 0.8333, 0.1541], ["Ga", 0.5, 0.3333, 0.1541], ["Ga", 0.6667, 0.6667, 0.1541], ["Ga", 0.8333, 1.0, 0.1541], ["Ga", 0.6667, 0.1667, 0.1541], ["Ga", 0.8333, 0.5, 0.1541], ["Ga", 0.0, 0.8333, 0.1541], ["Ga", 1.0, 0.3333, 0.1541], ["N", 0.0, 0.5, 0.1668], ["N", 0.1667, 0.8333, 0.1668], ["N", 0.0, 0.0, 0.1668], ["N", 0.1667, 0.3333, 0.1668], ["N", 0.3333, 0.6667, 0.1668], ["N", 0.3333, 0.1667, 0.1668], ["N", 0.5, 0.5, 0.1668], ["N", 0.6667, 0.8333, 0.1668], ["N", 0.5, 0.0, 0.1668], ["N", 0.6667, 0.3333, 0.1668], ["N", 0.8333, 0.6667, 0.1668], ["N", 0.8333, 0.1667, 0.1668], ["Ga", 0.0, 0.5, 0.2055], ["Ga", 0.1667, 0.8333, 0.2055], ["Ga", 0.0, 0.0, 0.2055], ["Ga", 0.1667, 0.3333, 0.2055], ["Ga", 0.3333, 0.6667, 0.2055], ["Ga", 0.3333, 0.1667, 0.2055], ["Ga", 0.5, 0.5, 0.2055], ["Ga", 0.6667, 0.8333, 0.2055], ["Ga", 0.5, 0.0, 0.2055], ["Ga", 0.6667, 0.3333, 0.2055], ["Ga", 0.8333, 0.6667, 0.2055], ["Ga", 0.8333, 0.1667, 0.2055], ["N", 0.1667, 0.6667, 0.2181], ["N", 0.3333, 1.0, 0.2181], ["N", 0.1667, 0.1667, 0.2181], ["N", 0.3333, 0.5, 0.2181], ["N", 0.5, 0.8333, 0.2181], ["N", 0.5, 0.3333, 0.2181], ["N", 0.6667, 0.6667, 0.2181], ["N", 0.8333, 1.0, 0.2181], ["N", 0.6667, 0.1667, 0.2181], ["N", 0.8333, 0.5, 0.2181], ["N", 0.0, 0.8333, 0.2181], ["N", 1.0, 0.3333, 0.2181], ["H", 0.3333, 1.0, 0.2383], ["H", 0.1667, 0.1667, 0.2383], ["H", 0.3333, 0.5, 0.2383], ["H", 0.5, 0.8333, 0.2383], ["H", 0.6667, 0.6667, 0.2383], ["H", 0.6667, 0.1667, 0.2383], ["H", 0.8333, 0.5, 0.2383], ["H", 0.0, 0.8333, 0.2383], ["H", 1.0, 0.3333, 0.2383], ["Nb", 0.8323, 0.157, 0.6681], ["O", 0.735, 0.189, 0.6394], ["O", 0.1945, 0.8059, 0.8465], ["O", 0.1612, 0.3371, 0.5886], ["O", 0.5914, 0.5944, 0.8105], ["Nb", 0.8756, 0.1082, 0.8999], ["O", 0.5785, 0.6896, 0.8648], ["O", 0.6712, 0.3396, 0.9659], ["O", 0.1926, 0.0092, 0.9216], ["Nb", 0.3553, 0.8672, 0.6127], ["O", 0.5879, 0.4079, 0.8939], ["O", 0.7921, 0.7321, 0.7198], ["O", 0.0491, 0.7797, 0.7025], ["O", 0.9354, 0.5905, 0.858], ["Nb", 0.7852, 0.7317, 0.8026], ["O", 0.0314, 0.9983, 0.9648], ["O", 0.5509, 0.0351, 0.9662], ["O", 0.4144, 0.7419, 0.8406], ["O", 0.1981, 0.503, 0.6884], ["O", 0.9899, 0.2642, 0.6397], ["O", 0.3685, 0.436, 0.8555], ["O", 0.3539, 0.6874, 0.5919], ["O", 0.66, 0.29, 0.5891], ["Nb", 0.5131, 0.6745, 0.611], ["O", 0.3213, 0.5111, 0.6449], ["O", 0.8398, 0.2035, 0.9661], ["O", 0.5118, 0.1573, 0.9261], ["O", 0.1476, 0.5275, 0.8609], ["Nb", 0.9213, 0.6999, 0.7367], ["Nb", 0.8116, 0.648, 0.6282], ["Nb", 0.338, 0.171, 0.6262], ["Nb", 0.1322, 0.6487, 0.9399], ["O", 0.4831, 0.5225, 0.5908], ["Nb", 0.6891, 0.1899, 0.9482], ["O", 0.4885, 0.721, 0.6881], ["Nb", 0.2264, 0.6502, 0.8327], ["O", 0.7639, 0.3568, 0.9191], ["O", 0.2031, 0.8228, 0.5912], ["Ho", 0.2573, 0.4459, 0.8912], ["O", 0.3477, 0.0051, 0.6345], ["Ho", 0.703, 0.7589, 0.6835], ["O", 0.812, 0.6671, 0.5914], ["Ho", 0.9776, 0.4108, 0.7079], ["O", 0.3085, 0.8218, 0.9199], ["O", 0.9656, 0.5172, 0.6745], ["Ho", 0.6882, 0.4999, 0.9353], ["O", 0.9994, 0.0291, 0.5918], ["Nb", 0.0291, 0.7022, 0.6701], ["O", 0.4476, 0.7839, 0.6354], ["Nb", 0.6091, 0.2577, 0.8901], ["Nb", 0.348, 0.9999, 0.9126], ["O", 0.3216, 0.6554, 0.9641], ["O", 0.0934, 0.8381, 0.7536], ["O", 0.9588, 0.458, 0.5921], ["O", 0.9692, 0.0538, 0.9216], ["Nb", 0.1495, 0.8385, 0.789], ["Nb", 0.0322, 0.1941, 0.608], ["O", 0.2832, 0.5316, 0.8136], ["Nb", 0.4776, 0.6575, 0.9481], ["O", 0.9901, 0.6456, 0.9187], ["O", 0.6503, 0.6831, 0.6372], ["Ho", 0.9545, 0.4613, 0.8884], ["Nb", 0.1896, 0.3351, 0.6668], ["O", 0.1444, 0.8058, 0.9622], ["O", 0.7559, 0.2929, 0.8693], ["O", 0.8357, 0.6661, 0.7722], ["O", 0.8097, 0.7317, 0.8435], ["O", 0.8276, 0.6681, 0.962], ["O", 0.3257, 0.1928, 0.9647], ["O", 0.0172, 0.2412, 0.6878], ["O", 0.2981, 0.2977, 0.6844], ["O", 0.7194, 0.101, 0.916], ["O", 0.7855, 0.4689, 0.6311], ["O", 0.1774, 0.1982, 0.6359], ["O", 0.9817, 0.8495, 0.8823], ["O", 0.2473, 0.2818, 0.915], ["O", 0.4438, 0.6192, 0.9137], ["O", 0.1502, 0.6735, 0.799], ["O", 0.4887, 0.3172, 0.6356], ["O", 0.6431, 0.8145, 0.5905], ["O", 0.7522, 0.7062, 0.9116], ["Nb", 0.0125, 0.7735, 0.8519], ["O", 0.3283, 0.1679, 0.5899], ["O", 0.6341, 0.8145, 0.9618], ["Nb", 0.8012, 0.3279, 0.6117], ["O", 0.0052, 0.2827, 0.8887], ["O", 0.915, 0.5322, 0.732], ["O", 0.7791, 0.8768, 0.7937], ["O", 0.4305, 0.0802, 0.8799], ["Ho", 0.9704, 0.8347, 0.9333], ["Nb", 0.1753, 0.1771, 0.9451], ["O", 0.8611, 0.1832, 0.5919], ["O", 0.7778, 0.9719, 0.6715], ["O", 0.5097, 0.5154, 0.9621], ["Nb", 0.4486, 0.5819, 0.8331], ["O", 0.0253, 0.5172, 0.9652], ["O", 0.1459, 0.301, 0.9649], ["O", 0.2243, 0.746, 0.6618], ["O", 0.7842, 0.231, 0.6954], ["O", 0.8329, 0.6784, 0.6678], ["O", 0.007, 0.832, 0.8135], ["Nb", 0.7539, 0.7733, 0.8772], ["O", 0.7971, 0.9628, 0.8748], ["Nb", 0.335, 0.6579, 0.6675], ["O", 0.3106, 0.9827, 0.7933], ["O", 0.4943, 0.9843, 0.5907], ["O", 0.1461, 0.5265, 0.9156], ["O", 0.0063, 0.7559, 0.6329]]}, "definitions": "The barrier for holes is the channel's valence edge less the insulator's, and that for electrons is the insulator's conduction edge less the channel's. By our own rule, the glass's valence edge passes over one filled level for every 20 anions, which in oxides usually puts it 0.2 to 0.7 eV under the highest, and with nitrogen can put it further. Its conduction edge passes over up to as many empty levels that are spread over fewer than ten atoms.", "run_times": ["r²SCAN and HSE06 on the channel's crystal in our DFT code (4 atoms): 11 s on 16 vCPUs (Intel Xeon).", "melt, quench and vibrations of the glass with PET-MAD, 6 runs (99 atoms): 928 to 1,948 s each on 4 vCPUs (AMD EPYC, Intel Xeon).", "r²SCAN relaxation of the glass in our DFT code, 6 runs (99 atoms): 305 to 1,123 s each on 16 vCPUs (Intel Xeon).", "levels of the glass in our DFT code, once with HSE06 and twice with dielectric-dependent PBE0, 6 runs (99 atoms): 369 to 822 s each on 16 vCPUs (Intel Xeon).", "melt and quench of the insulator on the channel with PET-MAD, 10 runs (276 atoms): 977 to 2,527 s each on 16 vCPUs (AMD EPYC).", "r²SCAN relaxation of the stack in our DFT code, 10 runs (366 atoms): 427 to 1,225 s each on 16 vCPUs (AMD EPYC, Intel Xeon)."]}